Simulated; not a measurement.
{"material": "amorphous Ge₂₆As₁₉Sn₅Te₅₀", "nominal_atomic_percent": {"As": 19.0, "Ge": 26.0, "Sn": 5.0, "Te": 50.0}, "how_its_cells_were_made": "A learned potential (a NEP) cooled 6 melts of about 100 atoms (starting temperature 1200 K) at 0.7 K/ps, under 0.3 GPa, and another, PET-MAD, annealed them. VASP, in r²SCAN+rVV10 without spin, then relaxed each glass's atoms and volume at 0 K. The melts were cooled under a load, which was chosen to bring six trial glasses near their measured densities. So fast a quench leaves more disorder than a real glass has, and the composition may really crystallise or unmix.", "cell": "Number 6 of 6. One cell's values scatter about the glass's.", "atoms_in_the_cell": {"As": 20, "Ge": 27, "Sn": 5, "Te": 52}, "structure": {"method": "A learned potential's quench, last relaxed in r²SCAN+rVV10 by our DFT code.", "cubic_cell_side_angstrom": 14.978, "positions_angstrom": {"As": [[9.63, 6.12, 14.86], [2.15, 0.78, 11.93], [7.55, 1.57, 10.97], [11.08, 0.56, 10.94], [4.63, 3.66, 10.7], [4.46, 4.3, 0.68], [0.97, 1.73, 5.88], [5.58, 2.1, 12.42], [13.56, 9.04, 6.61], [9.41, 1.29, 12.64], [13.19, 9.01, 10.9], [14.12, 0.8, 13.85], [7.15, 14.88, 2.45], [9.2, 0.06, 1.12], [0.51, 3.13, 9.48], [4.44, 14.92, 12.0], [8.68, 14.19, 13.84], [5.79, 12.8, 13.67], [12.45, 12.45, 2.46], [0.84, 9.9, 0.99]], "Ge": [[7.58, 10.72, 6.28], [9.87, 8.87, 9.31], [2.92, 14.64, 3.1], [3.17, 6.94, 8.39], [10.41, 6.32, 12.34], [0.35, 3.8, 1.35], [13.72, 11.67, 4.44], [6.56, 12.68, 9.33], [8.83, 8.74, 7.05], [5.56, 7.5, 5.47], [8.71, 12.99, 5.86], [9.85, 10.18, 12.64], [3.53, 5.56, 12.01], [0.78, 7.11, 8.78], [10.42, 8.6, 3.01], [10.15, 2.35, 0.72], [3.54, 6.05, 2.2], [7.47, 1.27, 5.42], [2.55, 11.76, 0.93], [1.27, 3.83, 7.22], [1.03, 14.17, 10.41], [10.64, 4.68, 10.21], [4.61, 14.18, 9.65], [2.73, 2.25, 10.06], [12.61, 14.38, 12.56], [14.77, 1.59, 2.45], [11.62, 5.43, 1.23]], "Sn": [[4.3, 9.14, 13.8], [9.92, 1.71, 8.01], [4.95, 11.75, 2.38], [1.27, 6.37, 13.64], [8.72, 4.82, 5.78]], "Te": [[8.04, 4.18, 10.62], [10.92, 12.74, 13.85], [3.22, 11.93, 13.35], [3.67, 8.62, 1.71], [3.81, 1.0, 7.99], [8.23, 3.95, 14.75], [6.68, 10.79, 0.17], [7.23, 2.78, 7.52], [0.99, 9.31, 13.43], [8.89, 13.46, 8.55], [11.98, 8.39, 13.23], [11.1, 10.96, 10.33], [12.62, 0.89, 0.88], [14.68, 5.89, 6.75], [12.68, 7.58, 2.21], [6.78, 2.37, 3.17], [14.52, 0.76, 8.88], [2.8, 2.13, 3.98], [5.42, 5.4, 3.96], [8.39, 7.52, 1.8], [12.22, 2.87, 11.38], [13.54, 4.68, 14.53], [6.19, 14.01, 5.69], [0.02, 9.45, 4.35], [1.07, 13.99, 1.37], [0.38, 9.68, 8.46], [8.43, 7.82, 11.25], [5.44, 5.98, 13.85], [12.16, 11.29, 6.54], [14.69, 6.35, 11.08], [4.83, 14.61, 1.18], [0.31, 13.49, 5.54], [1.11, 5.65, 3.03], [2.69, 12.42, 9.42], [11.07, 4.38, 7.48], [2.86, 12.72, 4.94], [10.79, 3.67, 2.98], [12.05, 7.46, 9.11], [2.33, 3.19, 14.65], [6.71, 9.45, 4.16], [13.64, 11.41, 0.36], [3.78, 4.59, 7.52], [10.05, 0.94, 5.18], [10.63, 7.63, 5.47], [7.09, 6.77, 7.54], [5.6, 10.67, 7.99], [13.69, 2.48, 4.71], [4.41, 7.69, 10.56], [3.3, 8.51, 6.28], [10.16, 11.18, 2.7], [14.22, 12.61, 11.49], [6.87, 11.46, 11.64]]}}, "density": {"method": "The volume that VASP's r²SCAN+rVV10 gave after the learned potential's quench.", "known_error": "It was about 4% under the measured density in 32 chalcogenide glasses and films.", "g_per_cm3": 5.28}, "thermal_conductivity": {"method": "Calculated by the harmonic theory of Allen and Feldman, in r²SCAN+rVV10 without spin, by our plane-wave PAW DFT code. That relaxed the cell's atoms again at its volume, to 0.003 eV/Å, and found its force constants by perturbation theory, at 300 eV and Γ. They were interpolated to 4×4×4 wavevectors, with the long-ranged forces of the Born charges. A mode's diffusivity sums its couplings to the others by the heat flux, and we gave that sum's delta function a Gaussian's standard deviation of 0.3 meV, which is four spacings of the lower half of the modes. The modes have Bose–Einstein statistics, and the structure is frozen at every temperature. Anharmonicity, the long free paths of sound waves, any electrons' heat and a film's interfaces are left out.", "known_error": "It usually reads low, and it failed its check on changes. For about 35 chalcogenide glasses and films at room temperature, it gave a median of about 0.75 of the measured value, and 0.6 to 1.15 for eight in ten. Most bulk selenides read about 0.7, as did Ge₂Sb₂Te₅, the best-measured film, while one laboratory's films and two Te-rich glasses mostly read high. It followed the changes among bulk Ge–Ga–Se glasses, but among like tellurides it did worse than assuming none. Other temperatures are unchecked, and many such glasses soften or crystallise below 600 K.", "at_300_k_w_per_m_k": 0.137, "along_x_y_and_z_at_300_k_w_per_m_k": [0.133, 0.146, 0.131], "by_temperature_w_per_m_k": {"100 K": 0.128, "150 K": 0.133, "200 K": 0.135, "250 K": 0.136, "300 K": 0.137, "400 K": 0.138, "500 K": 0.138, "600 K": 0.138}}, "dielectric_response": {"method": "Perturbation theory in r²SCAN+rVV10 by our DFT code, on one shifted k-point, with the ions' part from the harmonic modes at Γ. One soft mode can dominate that part in a cell.", "known_error": "These weren't checked against measurements, and defect levels in a quenched cell's gap can inflate them. In 99 chalcogenide cells the electronic constant was a median 6% above that of a method in VASP, and the static one 9%. In this cell, the program warned that the k-points may be too few for this response.", "electronic_dielectric_constant": 16.7, "static_dielectric_constant": 25.4, "mean_born_charges_e": {"As": 0.47, "Ge": 1.85, "Sn": 2.77, "Te": -1.41}}, "run_times": ["r²SCAN+rVV10 relaxation, perturbation theory with a field and Allen–Feldman sums in our DFT code (104 atoms): 3,221 s on 16 vCPUs (AMD EPYC)."]}